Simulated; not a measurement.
{"formula": "V2CTe2", "space_group": "P-3m1", "property": "electric field gradients and quadrupole couplings", "method": {"name": "r²SCAN+rVV10", "program": "dft", "known_error": "In our tests on 74 crystals, 83 quadrupole couplings of various elements lay typically 10% from the measured ones, and within 25% four times in five, though small ones can be far off."}, "notes": ["The gradients are for atoms at rest. Vzz is the tensor's principal value of largest size. A coupling is the size of eQVzz/h, for the isotope's tabulated quadrupole moment Q (Stone, IAEA, INDC(NDS)-0833, 2021).", "Spin–orbit coupling is left out, which can move the gradients at and beside Te. In our tests it moved some heavy elements' by next to nothing, and Bi's in Bi₂Se₃ by over half."], "caution": "Some of these results are doubtful; see the notes after them.", "structure": {"cell": {"a": 3.247, "c": 9.541}, "sites": [["V", "2d", "1/3", "2/3", 0.1037], ["C", "1a", 0, 0, 0], ["Te", "2d", "1/3", "2/3", 0.6919]], "relaxed_in": "r²SCAN+rVV10", "starting_structure": "a guess, made by putting other elements into a known structure and scaling its cell"}, "values": {"sites": {"V": {"Vzz_1e21_V_per_m2": 0.59, "asymmetry": 0.0, "Vzz_axis": "along c", "isotope": "51V", "quadrupole_coupling_size_MHz": 0.739, "highest_NQR_line_MHz": 0.158}, "C": {"Vzz_1e21_V_per_m2": 0.28, "asymmetry": 0.0}, "Te": {"Vzz_1e21_V_per_m2": -25.5, "asymmetry": 0.0}}}, "ground_state": {"method": "r²SCAN+rVV10", "program": "dft", "energy_above_hull_meV_per_atom": 150, "magnetic_order": "none"}, "notes_on_the_results": {"notes": ["By Löwdin's projections, V's d orbitals hold 3.91 electrons, and dxy + dx²−y² − (dxz + dyz)/2 − dz² is +0.01, with z along the axis of Vzz. These counts move charge from anions to cations, so they compare only between sites with like neighbours, and to about 0.03 electron. A positive imbalance makes Vzz more positive, but uneven p orbitals, which aren't counted, often outweigh it.", "At C and Te, a coarser mesh of k-points may change the gradient by up to a quarter, or by 0.04 × 10²¹ V/m² where it is small."]}, "run_times": {"this_property": ["r²SCAN+rVV10 single point with electric field gradients, 2 runs (5 atoms): 6 s (5,625 k-points) and 9 s (2,800 k-points) on 16 vCPUs (AMD EPYC).", "r²SCAN+rVV10 single point (5 atoms, 1,152 k-points): 17 s on 4 vCPUs (AMD EPYC).", "Together these used 5.1 vCPU-minutes."]}}